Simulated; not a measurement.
{"formula": "Nb2Pt9Zn", "space_group": "P4/mmm", "property": "electric field gradients and quadrupole couplings", "method": {"name": "r²SCAN", "program": "dft", "known_error": "These runs use's own PAW data, which differ from the ground state's."}, "notes": ["The gradients are for atoms at rest. Vzz is the tensor's principal value of largest size. A coupling is the size of eQVzz/h, for the isotope's tabulated quadrupole moment Q (Stone, IAEA, INDC(NDS)-0833, 2021). A site's number counts its element's sites in the structure's order.", "Spin–orbit coupling is left out, which can move the gradients at and beside Pt. In our tests it moved some heavy elements' by next to nothing, and Bi's in Bi₂Se₃ by over half."], "caution": "Some of these results are doubtful; see the notes after them.", "structure": {"cell": {"a": 3.96, "c": 11.788}, "sites": [["Nb", "2g", 0, 0, 0.3248], ["Pt", "1c", 0.5, 0.5, 0], ["Pt", "2e", 0, 0.5, 0.5], ["Pt", "2h", 0.5, 0.5, 0.3343], ["Pt", "4i", 0, 0.5, 0.1683], ["Zn", "1a", 0, 0, 0]], "relaxed_in": "r²SCAN", "starting_structure": "a calculated one from the Alexandria database"}, "values": {"sites": {"Nb": {"Vzz_1e21_V_per_m2": 1.02, "asymmetry": 0.0, "isotope": "93Nb", "quadrupole_coupling_size_MHz": 7.91, "highest_NQR_line_MHz": 1.32}, "Pt1": {"Vzz_1e21_V_per_m2": -9.74, "asymmetry": 0.0, "Vzz_axis": "along c"}, "Pt2": {"Vzz_1e21_V_per_m2": -7.72, "asymmetry": 0.22, "Vzz_axis": "at right angles to c"}, "Pt3": {"Vzz_1e21_V_per_m2": -6.67, "asymmetry": 0.0, "Vzz_axis": "along c"}, "Pt4": {"Vzz_1e21_V_per_m2": -11.6, "asymmetry": 0.14, "Vzz_axis": "at right angles to c"}, "Zn": {"Vzz_1e21_V_per_m2": 1.15, "asymmetry": 0.0, "isotope": "67Zn", "quadrupole_coupling_size_MHz": 3.39, "highest_NQR_line_MHz": 1.02}}}, "ground_state": {"method": "r²SCAN", "program": "dft", "energy_above_hull_meV_per_atom": 23, "magnetic_order": "none"}, "notes_on_the_results": {"notes": ["By Löwdin's projections in the DFT code, Pt1's d orbitals hold 9.15 electrons, and dxy + dx²−y² − (dxz + dyz)/2 − dz² is +0.09, with z along the axis of Vzz; Pt2's d orbitals hold 8.95 electrons, and dxy + dx²−y² − (dxz + dyz)/2 − dz² is −0.03, with z along the axis of Vzz; Pt4's d orbitals hold 8.99 electrons, and dxy + dx²−y² − (dxz + dyz)/2 − dz² is −0.02, with z along the axis of Vzz. These counts move charge from anions to cations, so they compare only between sites with like neighbours, and to about 0.03 electron. A positive imbalance makes Vzz more positive, but uneven p orbitals, which aren't counted, often outweigh it.", "The gradient at Pt1, Pt2, Pt3 and Pt4 is what is left of large parts that cancel.", "At Nb and Zn, a coarser mesh of k-points may change the gradient by up to a quarter, or by 0.04 × 10²¹ V/m² where it is small.", "We haven't compared a gradient at Pt1, Pt2, Pt3 and Pt4 with measurement, so the known error doesn't cover it."]}, "run_times": {"this_property": ["r²SCAN single point with electric field gradients (12 atoms, 1,014 k-points): 98 s on 4 vCPUs (Intel Xeon).", "r²SCAN single point with electric field gradients on a coarser k-mesh as a check (12 atoms, 486 k-points): 80 s on 4 vCPUs (Intel Xeon).", "r²SCAN single point (12 atoms, 486 k-points): 27 s on 4 vCPUs (AMD EPYC).", "Together these used 14 vCPU-minutes."]}}